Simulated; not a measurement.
{"formula": "RbTiCl5", "space_group": "Imm2", "property": "refractive index and optical absorption", "method": {"name": "r²SCAN+rVV10 by independent particles, moved to HSE06's gap, without excitons, local fields, phonons or spin–orbit coupling", "program": "dft", "known_error": "In our tests on 54 crystals with direct gaps over 1.2 eV, it missed the refractive index measured below the gap by 3% on average, while Abbe numbers were about a quarter too high, and absorption near the edge was often only half the measured."}, "notes": ["The onsets share the error of HSE06's gap. We have no test on such crystals, and in our tests on other compounds of early transition metals HSE06 was usually wider than the measured gap, mostly an edge of absorption, by 0.4 to 1.0 eV.", "The remaining notes are on the crystal's structure and ground state.", "The gap of a halide in r²SCAN+rVV10 is typically 25 to 35% too narrow, by our tests."], "structure": {"cell": {"a": 7.925, "b": 10.256, "c": 5.978}, "sites": [["Rb", "2a", 0, 0, 0], ["Ti", "2b", 0, 0.5, 0.0065], ["Cl", "2b", 0, 0.5, 0.376], ["Cl", "4c", 0.2075, 0, 0.4923], ["Cl", "4d", 0, 0.3022, 0.8404]], "relaxed_in": "r²SCAN+rVV10", "starting_structure": "a calculated one from the Alexandria database"}, "values": {"refractive_index_at_long_wavelengths": 1.71, "electronic_permittivity": 2.93, "refractive_index_at_589_nm": 1.77, "refractive_index_at_589_nm_by_polarisation": {"along a": 1.82, "along b": 1.74, "along c": 1.74}, "birefringence_at_long_wavelengths": 0.067, "birefringence_at_589_nm": 0.087, "abbe_number": 16, "onset_of_direct_absorption_at_1_per_μm_eV": 3.8, "onset_above_band_gap_eV": 0.09, "onset_of_direct_absorption_at_10_per_μm_eV": 4.21, "direct_absorption_at_589_nm_per_μm": 0, "efficiency_of_an_ideal_solar_cell_0.5_μm_thick_by_direct_absorption_percent": 0.3}, "ground_state": {"method": "r²SCAN+rVV10", "program": "dft", "energy_above_hull_meV_per_atom": 107, "magnetic_order": "none"}, "notes_on_the_results": {"notes": ["Every transition is moved up by 1.07 eV, which makes the least direct gap 3.75 eV, as in HSE06. The band gap in HSE06 is 3.71 eV, and without phonons nothing is absorbed between the two.", "The transition across r²SCAN+rVV10's least direct gap, at Γ, is weak: its Kane energy 2|p|²/m is 0.04 eV, as a mean over polarisations (0.00 along a, 0.13 along b and 0.00 along c). The first transition at that point whose mean Kane energy is 1 eV or more lies 1.97 eV higher.", "Some polarisation reaches 1 per μm at 3.76 eV, and at 3.84 eV all of them do, a spread of 0.08 eV. By axis, it is first reached at 3.84 eV along a, 3.76 eV along b and 3.82 eV along c.", "Up to 11 eV, the mean ε₂, smoothed by 0.1 eV, has peaks of 3.5 at 4.5 eV, 2.9 at 6.2 eV and 2.4 at 7.5 eV."]}, "run_times": {"this_property": ["HSE06 single point with band energies (7 atoms, 45 k-points, bands at 5 k-points): 22 s on 16 vCPUs (Intel Xeon).", "r²SCAN+rVV10 single point with independent-particle optics (7 atoms, 72 k-points, 36-point k-mesh for the optics, 75 bands, k·p interpolation between the k-points): 37 s on 4 vCPUs (Intel Xeon).", "r²SCAN+rVV10 single point with independent-particle optics (7 atoms, 72 k-points, 1 k-point for the optics, 23 empty bands): 35 s on 4 vCPUs (Intel Xeon).", "Together these used 11 vCPU-minutes."]}}